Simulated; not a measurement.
{"formula": "WMo2Te2Se4", "space_group": "P3m1", "property": "effective masses", "method": {"name": "r²SCAN+rVV10 without spin–orbit coupling or phonons, as the bare bands' conductivity masses, averaged over each edge's carriers at 300 K", "program": "The DFT code and BoltzTraP2 26.3.1", "known_error": "In our tests against HSE06 with spin–orbit coupling, r²SCAN's mean masses were 8% off for the electrons of 12 semiconductors and 13% off for the holes of nine, which were mostly too light."}, "notes": ["A carrier's mass is the harmonic mean over directions.", "The distance to the next band is the least at one k-point, among the states within 0.1 eV of the edge.", "Spin–orbit coupling on its heavy atoms can change the masses markedly.", "Values are capped at 50 mₑ. A heavier mass is only rough, and the interpolation's noise can make it far too light.", "The remaining notes are on the crystal's structure and ground state.", "The ground state's two gaps alone don't show whether spin–orbit coupling has inverted the bands.", "Without spin–orbit coupling, a narrow gap in r²SCAN+rVV10 of a compound of Sb, Te, Hg or Tl can be too wide as well as too narrow.", "With spin–orbit coupling a gap in r²SCAN+rVV10 is usually too narrow, unless the bands are inverted, so it needn't be nearer the real one than the gap without."], "caution": "The crystal's structure or ground state is in some doubt; see the notes after the results.", "structure": {"cell": {"a": 3.379, "c": 20.844}, "sites": [["W", "1a", 0, 0, 0], ["Mo", "1a", 0, 0, 0.3601], ["Mo", "1b", "1/3", "2/3", 0.671], ["Te", "1b", "1/3", "2/3", 0.0894], ["Te", "1b", "1/3", "2/3", 0.9105], ["Se", "1a", 0, 0, 0.5926], ["Se", "1a", 0, 0, 0.7494], ["Se", "1b", "1/3", "2/3", 0.2818], ["Se", "1b", "1/3", "2/3", 0.4385]], "relaxed_in": "r²SCAN+rVV10", "starting_structure": "a calculated one from the Alexandria database"}, "values": {"electron_mass_mₑ": 0.75, "electron_masses_by_direction_mₑ": {"in the ab plane": 0.5, "along c": "over 50"}, "electron_density_of_states_mass_mₑ": 2.2, "effective_density_of_conduction_states_at_300_K_per_cm3": 8e+19, "conduction_bottom_at": "K", "distance_to_the_next_conduction_band_eV": 0.01, "hole_mass_mₑ": 0.87, "hole_masses_by_direction_mₑ": {"in the ab plane": 0.58, "along c": "over 50"}, "hole_density_of_states_mass_mₑ": 1.7, "effective_density_of_valence_states_at_300_K_per_cm3": 5.5e+19, "valence_top_at": "H", "distance_to_the_next_valence_band_eV": 0.78}, "ground_state": {"method": "r²SCAN+rVV10", "program": "dft", "energy_above_hull_meV_per_atom": 65, "magnetic_order": "none"}, "notes_on_the_results": {"notes": ["The conduction band comes within 0.02 eV of its bottom at H too.", "Electrons, whose edge lies at K: 0.50 mₑ in the ab plane and over 8500 along c, with a harmonic mean of 0.75. Their band comes within 0.02 eV of that edge at H, where the gap counts as direct. Their density-of-states mass, with all bands and valleys, is 2.16 mₑ. At the edge's own wavevector, the next band lies 0.01 eV higher. Among the states within 0.1 eV of the edge, that vertical distance is no smaller.", "Holes, whose edge lies at H: 0.58 mₑ in the ab plane and 1100 along c, with a harmonic mean of 0.87. Their density-of-states mass, with all bands and valleys, is 1.68 mₑ. At the edge's own wavevector, the next band lies 0.80 eV lower. Among the states within 0.1 eV of the edge, that vertical distance falls to about 0.78 eV.", "The remaining notes are on the crystal's structure and ground state.", "Another structure of this formula, one from the Materials Project in space group P3m1 too but with its atoms arranged differently, lies 9 meV per atom below the crystal."]}, "run_times": {"this_property": ["r²SCAN+rVV10 single point with band energies, 2 runs (9 atoms, 144 k-points): 10 s (bands at 1 k-point) and 18 s (bands at 38 k-points) on 4 vCPUs (AMD EPYC).", "r²SCAN+rVV10 single point with band energies, 4 runs (9 atoms, 144 k-points): from 11 s (bands at 127 k-points) to 24 s (bands at 320 k-points) on 16 vCPUs (AMD EPYC), summing to 66 s.", "BoltzTraP2, band interpolation and Boltzmann transport (9 atoms, 4 bands, 245 irreducible k-points): 5 s on 4 vCPUs (AMD EPYC).", "Together these used 20 vCPU-minutes."]}}